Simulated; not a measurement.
{"formula": "AgP15", "space_group": "P-1", "property": "point defect", "of": {"defect": "Ge on P's site", "site": ["P", "2i", 0.3667, 0.5488, 0.6286]}, "method": {"name": "HSE06 supercell at one k-point, with the atoms held where r²SCAN+rVV10 left them after a search in PBEsol, and corrected for its size", "program": "VASP 6.6.1, with our DFT code for the band gap and the permittivities, and pydefect 0.10.1 for the correction", "known_error": "Only two deep acceptors' levels were checked, which were 0.06 and 0.13 eV deeper than measured."}, "notes": ["Only the nearest neighbours are listed, so longer bonds may be left out.", "The remaining notes are on the crystal's structure and ground state.", "The gap in r²SCAN+rVV10 is typically 20 to 30% too narrow, by our tests."], "caution": "Some of these results are doubtful; see the notes after them.", "values": {"host_band_gap_eV": 1.65, "stable_charges": [1, 0, -1], "transition_levels": [{"charges": "+1/0", "above_valence_band_eV": 0.04, "below_conduction_band_eV": 1.61}, {"charges": "0/-1", "above_valence_band_eV": 0.63, "below_conduction_band_eV": 1.02}]}, "structure": {"cell": {"a": 6.986, "b": 8.995, "c": 11.19, "alpha": 100.17, "beta": 99.12, "gamma": 106.04}, "sites": [["Ag", "2i", 0.1678, 0.2754, 0.5006], ["P", "2i", 0.0398, 0.8372, 0.3475], ["P", "2i", 0.0568, 0.4525, 0.2275], ["P", "2i", 0.1099, 0.2362, 0.8538], ["P", "2i", 0.1206, 0.6519, 0.6434], ["P", "2i", 0.1682, 0.8271, 0.0722], ["P", "2i", 0.1813, 0.4949, 0.9027], ["P", "2i", 0.1966, 0.0773, 0.1479], ["P", "2i", 0.2446, 0.6856, 0.3464], ["P", "2i", 0.2684, 0.0797, 0.3506], ["P", "2i", 0.2797, 0.8825, 0.7758], ["P", "2i", 0.3667, 0.5488, 0.6286], ["P", "2i", 0.4111, 0.7758, 0.21], ["P", "2i", 0.459, 0.5674, 0.8262], ["P", "2i", 0.449, 0.9979, 0.651], ["P", "2i", 0.4857, 0.177, 0.095]], "relaxed_in": "r²SCAN+rVV10", "starting_structure": "a calculated one from the Materials Project"}, "ground_state": {"method": "r²SCAN+rVV10", "program": "our DFT code", "energy_above_hull_meV_per_atom": 6, "magnetic_order": "none"}, "notes_on_the_results": {"notes": ["Charges from +1 to −1 were calculated, in a supercell of 64 atoms whose images lie 9.7 Å apart. There, at one k-point, VASP relaxed nine defect structures with PBEsol, and then, with r²SCAN+rVV10, the best at each charge that the defect held. A relaxation stops, often at its first step in the second functional, once it is predicted to gain under 4 meV more in the first or 8 meV in the second, and that gain is counted. One that runs out of steps may have up to 50 meV left. The size correction (after Kumagai and Oba) uses a static permittivity of 8.7 to 13.1 by axis. Of three sites it is on the one that is lowest at a charge of −1, by 0.12 and 0.35 eV in PBEsol. Its other charges were started only there, and on another site its levels may differ. Of the 15 sites that P has, only three were calculated.", "VASP then ran HSE06 on three of the defect's structures and on the perfect cell, with the atoms held. Those are the states that were stable in r²SCAN or might become so, and the hybrid hasn't tested any other charge. The valence-band top is the perfect cell's highest level, moved by r²SCAN's step from its k-point to the true top, and the gap of 1.6 eV is HSE06's by our DFT code.", "As the Fermi level rises through the gap, the defect's charge goes from +1 to 0, then −1. (+1/0) lies 0.04 eV above the valence-band top and 1.61 eV below the conduction-band bottom. (0/−1) lies 0.63 eV above the valence-band top and 1.02 eV below the conduction-band bottom.", "Counting from the valence-band top, the study from r²SCAN+rVV10's energies, in the same gap, has (0/−1) at 0.68 eV.", "At a charge of −1, it has 3 P at 2.39 to 2.50 Å and 1 Ag at 2.58 Å, where P had 2 P at 2.17 Å and 1 Ag at 2.50 Å, and one P atom has moved 0.9 Å towards the defect's site. At a charge of 0, with one unpaired electron and 46% of the atoms' spin on one P and one Ge, it has 3 P at 2.37 to 2.51 Å and 1 Ag at 2.58 Å, where P had 2 P at 2.17 Å and 1 Ag at 2.50 Å, and one P atom has moved 0.9 Å towards the defect's site. At a charge of +1, it has 2 P at 2.39 Å and 1 Ag at 2.53 Å, where P had 2 P at 2.17 Å and 1 Ag at 2.50 Å.", "The level (+1/0) lies so near the valence-band top that the charge +1 may not be stable."]}, "run_times": {"this_property": ["Our DFT code, r²SCAN single point (32 atoms, 18 k-points): 18 s on 4 vCPUs (Intel Xeon 6975P-C).", "Our DFT code, r²SCAN single point (32 atoms, 72 k-points): 4 s on one H100 GPU.", "Our DFT code, r²SCAN single point with band energies, 3 runs (32 atoms, 18 k-points): from 4 s (bands at 30 k-points) to 5 s (bands at 82 k-points) on one H100 GPU, summing to 14 s.", "Our DFT code, r²SCAN single point with band energies (32 atoms, 18 k-points, bands at 15 k-points): 47 s on 4 vCPUs (Intel Xeon 6975P-C).", "Our DFT code, r²SCAN single point with band energies, 2 runs (32 atoms): 8 s (18 k-points, bands at 15 k-points) and 19 s (30 k-points, bands at 4 k-points) on 16 vCPUs.", "Our DFT code, HSE06 single point with band energies (32 atoms, 18 k-points, bands at 4 k-points): 8.5 min on 32 vCPUs (Intel Xeon).", "Our DFT code, r²SCAN DFPT Γ-point phonons, permittivity and Born charges with their ground state (32 atoms, 48 k-points, 480-point k-mesh for the field's response in a reduced basis): 62 min on 32 vCPUs (AMD EPYC).", "pydefect, finite-size charge corrections, 10 runs: 2 to 4 s each on 4 vCPUs (Intel Xeon), summing to 27 s.", "Its runs, timed or not, include those on the perfect crystal, and the semilocal search for the defect's structures."]}}